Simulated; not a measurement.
{"formula": "Na3Ac2PuSe6", "space_group": "C2/m", "property": "Bader charges", "method": {"name": "r²SCAN+rVV10, with Bader's analysis of the density", "program": "our DFT code", "known_error": "In our tests on over 100 crystals, our DFT code's and VASP's mean charges of an element differed by 0.01 e in the median, and by about 0.3 e at most, in perchlorates, where our DFT code's match a calculation with all the electrons."}, "notes": ["A Bader charge is not an oxidation state: in a salt it's usually smaller, and in an alloy it also counts how the atoms share the space.", "Our own script averages the atoms' charges, and gives any maximum of the density on a bond between two like atoms of a non-metal or metalloid to those atoms.", "The values leave out spin–orbit coupling.", "The remaining notes are on the crystal's structure and ground state.", "A partly filled 5f shell has several states in r²SCAN, and a calculation can end in one that is up to 0.1 eV per atom above the lowest, with another gap and another ranking of the magnetic orders.", "r²SCAN puts the filled 5f levels of plutonium too high and the empty ones too low, so the real gap may be much wider than r²SCAN's.", "With spin–orbit coupling a gap in r²SCAN+rVV10 is usually too narrow, so it needn't be nearer the real one than the gap without.", "r²SCAN+rVV10 can choose the wrong magnetic order, or give one to a crystal that really has none."], "caution": "The crystal's structure or ground state is in some doubt; see the notes after the results.", "values": {"mean_charges_e": {"Na": 0.86, "Ac": 1.98, "Pu": 1.75, "Se": -1.38}, "mean_basin_volumes_Å3": {"Na": 10.0, "Ac": 25.5, "Pu": 22.0, "Se": 40.5}}, "structure": {"cell": {"a": 7.641, "b": 13.195, "c": 7.317, "beta": 110.32}, "sites": [["Na", "2a", 0, 0, 0], ["Na", "4g", 0, 0.3345, 0], ["Ac", "4h", 0, 0.1668, 0.5], ["Pu", "2d", 0, 0.5, 0.5], ["Se", "4i", 0.261, 0, 0.7425], ["Se", "8j", 0.2418, 0.3403, 0.7458]], "relaxed_in": "r²SCAN+rVV10", "starting_structure": "a calculated one from the Alexandria database"}, "ground_state": {"method": "r²SCAN+rVV10", "program": "our DFT code", "energy_above_hull_meV_per_atom": 7, "magnetic_order": "ferromagnetic", "kind_of_order_is_decided_in_this_method": false}, "repeats": [{"of": "Bader's analysis", "report": ["The program critic2 divided VASP's r²SCAN+rVV10 density of our DFT code's structure among the atoms by Bader's method.", "Bader charges, in e, as each element's mean: Na +0.86, Ac +1.98, Pu +1.75 and Se −1.38."]}], "notes_on_the_results": {"notes": ["The remaining notes are on the crystal's structure and ground state.", "The ground state's moments on plutonium are the spins alone, without the orbital moments that spin–orbit coupling brings. The real moments on plutonium, and their order, may be quite different, or they may vanish.", "The magnetic order is undecided, since the lowest states are too close to rank with confidence."]}, "run_times": {"this_property": ["Our DFT code, r²SCAN+rVV10 single point with Bader charges (12 atoms, 180 k-points, spin-polarised): 1.9 min on 16 vCPUs (Intel Xeon)."]}}